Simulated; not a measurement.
{"formula": "Nb2Zn3Al3", "space_group": "Pmmm", "property": "Bader charges", "method": {"name": "r²SCAN, with Bader's analysis of the density", "program": "our DFT code", "known_error": "In our tests on over 100 crystals, our DFT code's and VASP's mean charges of an element differed by 0.01 e in the median, and by about 0.3 e at most, in perchlorates, where our DFT code's match a calculation with all the electrons."}, "notes": ["Sites are numbered by element in the order of the structure's list, and are given only where an element's atoms differ by 0.05 e or more.", "A Bader charge is not an oxidation state: in a salt it's usually smaller, and in an alloy it also counts how the atoms share the space.", "Our own script averages the atoms' charges, and gives any maximum of the density on a bond between two like atoms of a non-metal or metalloid to those atoms.", "Electrons between the atoms, as in an electride, count as an atom's unless the density has a maximum there."], "values": {"mean_charges_e": {"Nb": 0.09, "Zn": -0.53, "Al": 0.47}, "charges_of_unlike_sites_e": {"Zn1": -0.42, "Zn2": -0.58, "Al1": 0.57, "Al2": 0.45, "Al3": 0.38}, "mean_basin_volumes_Å3": {"Nb": 18.1, "Zn": 15.7, "Al": 12.7}}, "structure": {"cell": {"a": 3.933, "b": 3.977, "c": 7.759}, "sites": [["Nb", "2q", 0, 0, 0.2527], ["Zn", "1e", 0, 0.5, 0], ["Zn", "2t", 0.5, 0.5, 0.2486], ["Al", "1b", 0.5, 0, 0], ["Al", "1d", 0.5, 0, 0.5], ["Al", "1g", 0, 0.5, 0.5]], "relaxed_in": "r²SCAN", "starting_structure": "a calculated one from the Alexandria database"}, "ground_state": {"method": "r²SCAN", "program": "our DFT code", "energy_above_hull_meV_per_atom": 26, "magnetic_order": "none"}, "run_times": {"this_property": ["Our DFT code, r²SCAN single point with Bader charges (8 atoms, 800 k-points): 34 s on 4 vCPUs (AMD EPYC)."]}}